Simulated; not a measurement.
{"formula": "C16H22CdN4O8", "space_group": "P-1", "property": "spin–orbit splittings at the band edges", "method": {"name": "r²SCAN with spin–orbit coupling", "program": "dft", "known_error": "In our tests on 11 semiconductors with no atom heavier than tellurium, r²SCAN's split-off energies were typically 5% under the measured ones (in Carrier and Wei, arXiv:cond-mat/0403409), while its gaps are usually too narrow, and its spin splittings have had only one test against measurement (Sakano et al., arXiv:1205.3005)."}, "notes": ["The bands, and so the gap, were made self-consistent with spin–orbit coupling, with no atom moved.", "The crystal has an inversion, which with time reversal keeps every level twofold, so no band's spins are split.", "Coordinates of k are in the reciprocal axes of the conventional cell.", "The remaining notes are on the crystal's structure and ground state.", "The gap in r²SCAN+rVV10 is typically 20 to 30% too narrow, by our tests."], "values": {"r²SCAN_gap_without_the_coupling_eV": 2.25, "r²SCAN_gap_with_the_coupling_eV": 2.24, "valence_top_at": "Γ", "conduction_bottom_at": "zone-boundary point k = (0, 0.5, 0)", "valence_spin_splitting_meV": 0, "valence_spin_splitting_coefficient_α_eV_Å": 0, "conduction_spin_splitting_meV": 0, "conduction_spin_splitting_coefficient_α_eV_Å": 0}, "structure": {"cell": {"a": 7.261, "b": 8.329, "c": 8.699, "alpha": 94.36, "beta": 112.37, "gamma": 103.57}, "sites": [["N", "2i", 0.0283, 0.5676, 0.4642], ["N", "2i", 0.1414, 0.0174, 0.2908], ["H", "2i", 0.0303, 0.2281, 0.7478], ["H", "2i", 0.1108, 0.5426, 0.2618], ["H", "2i", 0.137, 0.7117, 0.7034], ["H", "2i", 0.1673, 0.7162, 0.0553], ["H", "2i", 0.1777, 0.4513, 0.1347], ["H", "2i", 0.321, 0.8309, 0.9928], ["H", "2i", 0.3247, 0.2623, 0.3501], ["H", "2i", 0.304, 0.5542, 0.9094], ["H", "2i", 0.392, -0.0019, 0.7659], ["H", "2i", 0.4435, 0.4724, 0.8097], ["H", "2i", 0.4992, 0.2601, 0.6589], ["Cd", "1a", 0, 0, 0], ["C", "2i", 0.0878, 0.8769, 0.3463], ["C", "2i", 0.1121, 0.7074, 0.5708], ["C", "2i", 0.1751, 0.8633, 0.5163], ["C", "2i", 0.2858, 0.1515, 0.4025], ["C", "2i", 0.3225, 0.0042, 0.6326], ["C", "2i", 0.3797, 0.15, 0.574], ["C", "2i", 0.3958, 0.2807, 0.0433], ["C", "2i", 0.4575, 0.545, 0.926], ["O", "2i", 0.177, 0.8012, 0.9845], ["O", "2i", 0.1887, 0.5617, 0.1922], ["O", "2i", 0.2184, 0.2732, 0.0431], ["O", "2i", 0.4488, 0.1528, 0.017]], "relaxed_in": "r²SCAN+rVV10", "starting_structure": "a measured one from the Crystallography Open Database"}, "ground_state": {"method": "r²SCAN+rVV10", "program": "dft", "energy_above_hull_meV_per_atom": 173, "magnetic_order": "none"}, "notes_on_the_results": {"notes": ["Without the coupling, neither edge is a threefold level that lies clear of the other bands, so no split-off energy is given.", "The remaining notes are on the crystal's structure and ground state.", "Its volume ends 5% smaller than in the measured structure from which it began. The calculation leaves out thermal and zero-point expansion."]}, "run_times": {"this_property": ["r²SCAN single point, 2 runs (51 atoms): 9 s (24 k-points) and 23 s (96 k-points) on 16 vCPUs (AMD EPYC).", "r²SCAN single point with band energies, 2 runs (51 atoms, 24 k-points): 13 s (bands at 29 k-points) and 27 s (bands at 116 k-points) on 16 vCPUs (AMD EPYC).", "r²SCAN+SOC single point with band energies (51 atoms, 24 k-points, with a search for the band edges over many further k-points): 39 s on 16 vCPUs (AMD EPYC).", "Together these used 30 vCPU-minutes."]}}